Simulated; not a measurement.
{"formula": "MnP2O6", "space_group": "C2/c", "property": "band gap", "method": {"name": "HSE06, without phonons or spin–orbit coupling", "program": "dft", "known_error": "We have no test on such salts of divalent manganese, and in our tests on ten ionic halides without moments, to which it gave 4 to 6 eV, HSE06 was 1.1 to 2.6 eV narrower than the measured band gap."}, "notes": ["Whether the gap is direct is judged in the zone of the magnetic cell, which is twice as large as the crystal's primitive cell and folds its bands.", "Excitations within a partly filled d shell can absorb light far below this gap.", "The remaining notes are on the crystal's structure and ground state.", "A crystal with this formula and space group has been made, but this one began from another, predicted structure, and needn't have the same arrangement of atoms.", "r²SCAN+U can choose the wrong magnetic order, or give one to a crystal that really has none."], "structure": {"cell": {"a": 10.005, "b": 9.15, "c": 4.985, "beta": 106.95}, "sites": [["Mn", "4e", 0, 0.122, 0.25], ["P", "8f", 0.2146, 0.4128, 0.2371], ["O", "8f", 0.1293, 0.0707, 0.6691], ["O", "8f", 0.1508, 0.4964, 0.4551], ["O", "8f", 0.1531, 0.2643, 0.1956]], "relaxed_in": "r²SCAN+U (U = 1.7 eV on Mn)", "starting_structure": "a calculated one from the Alexandria database"}, "values": {"band_gap_eV": 5.74, "gap_type": "indirect, but nearly direct", "least_direct_gap_eV": 5.76, "sizes_of_the_largest_moments_within_atomic_spheres_μB": {"Mn": 4.22}}, "ground_state": {"method": "r²SCAN+U", "program": "dft", "energy_above_hull_meV_per_atom": 0, "band_gap_eV": 4.67, "magnetic_order": "antiferromagnetic"}, "run_times": {"this_property": ["HSE06 single point with band energies (36 atoms, 12 k-points, bands at 8 k-points, spin-polarised): 81 s on 16 vCPUs (AMD EPYC)."]}}